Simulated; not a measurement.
{"formula": "Na3Np3ZrS8", "space_group": "R-3m", "property": "orbital make-up of the electronic states", "method": {"name": "r²SCAN, with Löwdin's projections of the states", "program": "our DFT code", "known_error": "In our tests on 61 crystals, our DFT code and VASP agreed within 0.05 eV on a centre and 1 point on a share nine times in ten, but another choice of orbitals often changes a share by 10 to 60% of itself, and typically moves a centre by 0.1 eV, or by 0.3 for an early metal's d and 0.7 for a metal's p."}, "notes": ["Our DFT code projects the states on free atoms' orbitals, made orthogonal by Löwdin's method, and our own script averages over energy, so counts and shares are approximate.", "A shell's centre is the mean energy of the middle 80% of its filled states, over all its element's atoms, and its marks are the means around their 10% and 90% points. Its count includes its share of the bonds, so a formally empty shell has one too.", "In reality the 5f states of Np are much changed by spin–orbit coupling and by correlation, which are left out, so their figures are only a rough guide.", "The shares of the highest filled and the lowest empty state are means over any states that are degenerate with them. Those within 0.3 eV can differ, since a flatter band nearby can outweigh that state.", "The rest of the states lies in shells that aren't named, such as most elements' outer s, or in no orbital, as between the atoms. Most metals' empty p shells aren't projected on, so their neighbours' counts and shares take in part of that weight.", "The d shell of Np is wide enough to take in part of the neighbours' states, so its weight in the filled states can be too high.", "The remaining notes are on the crystal's structure and ground state.", "A partly filled 5f shell has several states in r²SCAN, and a calculation can end in one that is up to 0.1 eV per atom above the lowest, with another gap and another ranking of the magnetic orders.", "The ground state's moments on neptunium are the spins alone, without the orbital moments that spin–orbit coupling brings. The real moments on neptunium, and their order, may be quite different, or they may vanish.", "r²SCAN puts the filled 5f levels of neptunium too high and the empty ones too low, so the real gap may be much wider than r²SCAN's.", "With spin–orbit coupling a gap in r²SCAN is usually too narrow, so it needn't be nearer the real one than the gap without.", "r²SCAN can choose the wrong magnetic order, or give one to a crystal that really has none."], "caution": "The crystal's structure or ground state is in some doubt; see the notes after the results.", "structure": {"cell": {"a": 8.058, "c": 19.859}, "sites": [["Na", "9d", 0.5, 0, 0.5], ["Np", "9e", 0.5, 0, 0], ["Zr", "3a", 0, 0, 0], ["S", "6c", 0, 0, 0.2556], ["S", "18h", 0.155, 0.845, 0.0731]], "relaxed_in": "r²SCAN", "starting_structure": "a calculated one from the Alexandria database"}, "values": {"filled_shells": {"Np 6d": {"electrons_per_atom": 1.9, "centre_eV": null, "lower_mark_eV": null, "upper_mark_eV": -2.5}, "Np 5f": {"electrons_per_atom": 4.2, "centre_eV": -0.78, "lower_mark_eV": -2.3, "upper_mark_eV": -0.4}, "Zr 4d": {"electrons_per_atom": 2.5, "centre_eV": null, "lower_mark_eV": null, "upper_mark_eV": -2.3}, "S 3p": {"electrons_per_atom": 4.7, "centre_eV": -3.43, "lower_mark_eV": -4.6, "upper_mark_eV": -2.4}}, "shares_within_0.3_eV_of_the_valence_band_top_percent": {"Np 5f": 78, "S 3p": 16, "Np 6d": 3, "Zr 4d": 2, "the rest": 1}, "shares_within_0.3_eV_of_the_conduction_band_bottom_percent": {"Np 6d": 37, "Zr 4d": 36, "S 3p": 14, "Np 5f": 5, "the rest": 8}, "shares_of_the_highest_filled_state_percent": {"Np 5f": 75, "S 3p": 24, "the rest": 1}, "shares_of_the_lowest_empty_state_percent": {"Np 6d": 43, "Zr 4d": 36, "S 3p": 13, "the rest": 8}, "other_spins_edge_below_the_valence_band_top_eV": 2.08, "other_spins_edge_above_the_conduction_band_bottom_eV": 0.38, "top_and_bottom_have_opposite_spins": false}, "ground_state": {"method": "r²SCAN", "program": "our DFT code", "energy_above_hull_meV_per_atom": 13, "magnetic_order": "ferromagnetic", "kind_of_order_is_decided_in_this_method": false}, "notes_on_the_results": {"notes": ["Part of Np 6d lies far down, among the s bands, which pull its lower mark down to −13.2 eV, and can pull its centre too, which comes out at −5.12 eV, so neither is given as a value.", "Part of Zr 4d lies far down, among the s bands, which pull its lower mark down to −10.2 eV, and can pull its centre too, which comes out at −4.29 eV, so neither is given as a value.", "Energies are from the valence-band top, and states are counted down to −12 eV, or −17 for Np 6d, Zr 4d and S 3p. A shell may have gaps between its marks, so its centre is a mean and needn't be a level. Weight in a distant band can pull a mark far out, and the centre too.", "The remaining notes are on the crystal's structure and ground state.", "The magnetic order is undecided, since the lowest states are too close to rank with confidence.", "The gap depends on the order: in r²SCAN and on the same k-points, another state, with opposed spins and no net moment, has a gap that is 0.09 eV wider."]}, "run_times": {"this_property": ["Our DFT code, r²SCAN single point with density of states (15 atoms, 5×5×5 k-mesh, 9×9×9 k-mesh for the density of states, spin-polarised): 74 s on 16 vCPUs (Intel Xeon)."]}}